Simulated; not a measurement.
{"formula": "VCuZn", "space_group": "Cmme", "property": "Bader charges", "method": {"name": "r²SCAN, with Bader's analysis of the density", "program": "our DFT code", "known_error": "In our tests on over 100 crystals, our DFT code's and VASP's mean charges of an element differed by 0.01 e in the median, and by about 0.3 e at most, in perchlorates, where our DFT code's match a calculation with all the electrons."}, "notes": ["A Bader charge is not an oxidation state: in a salt it's usually smaller, and in an alloy it also counts how the atoms share the space.", "Our own script averages the atoms' charges, and gives any maximum of the density on a bond between two like atoms of a non-metal or metalloid to those atoms.", "Electrons between the atoms, as in an electride, count as an atom's unless the density has a maximum there."], "values": {"mean_charges_e": {"V": 0.35, "Cu": -0.39, "Zn": 0.04}, "mean_basin_volumes_Å3": {"V": 12.1, "Cu": 13.3, "Zn": 13.0}}, "structure": {"cell": {"a": 3.228, "b": 3.899, "c": 12.196}, "sites": [["V", "4g", 0, 0.25, 0.0837], ["Cu", "4g", 0, 0.25, 0.7494], ["Zn", "4g", 0, 0.25, 0.411]], "relaxed_in": "r²SCAN", "starting_structure": "a calculated one from the Alexandria database"}, "ground_state": {"method": "r²SCAN", "program": "our DFT code", "energy_above_hull_meV_per_atom": 67, "magnetic_order": "none"}, "run_times": {"this_property": ["Our DFT code, r²SCAN single point with Bader charges (6 atoms, 1,200 k-points): 27 s on 4 vCPUs (AMD EPYC)."]}}